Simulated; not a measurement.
{"formula": "TlHg2TcF6", "space_group": "P2_1/m", "property": "relaxed structure and formation energy", "method": {"name": "r²SCAN+rVV10", "program": "our DFT code", "known_error": "On layered crystals in our tests, it missed measured formation enthalpies by 0.08 eV per atom and volumes by 1.9% on average; but in 131 F-rich crystals, r²SCAN+rVV10, mostly without a U, made every volume smaller than the measured one, by 6% on average. Its competing phases and elements may have used any of our builds. Put on one zero, their energies agreed within 0.13 meV per atom in nine of ten, but about one magnetic run in fifty ended in another state."}, "notes": ["A learned potential took the relaxation's first steps, and DFT finished it. No distortion of lower symmetry was looked for, except any that an order of spins or orbitals brings, so the crystal may be unstable against one.", "The values with spin–orbit coupling rest on a further run, with no atom moved and the spins started along c. All the others leave it out. In our tests on six compounds, our DFT code and VASP differed by 0.01 eV per atom on average in the coupling's effect on the formation energy.", "The hull is built from a list of measured and predicted phases of these elements, in the same method. Most of those were relaxed by a learned potential and then loosely by DFT, which in a few left the potential's cell as it was.", "In our tests the cohesive energies of 22 transition metals missed by 0.4 eV per atom on average, and a compound carries its elements' errors in proportion.", "Without spin–orbit coupling, which lowers free atoms of Tl, Pb, Bi and Po, the cohesive energy is too high.", "The density takes Tc's mass number as 98.", "A label such as F1 counts that element's sites, in the structure's order.", "Our list of phases has no other structure of this formula, so none was compared.", "Technetium has no stable isotope, so this crystal is radioactive.", "Its gap is called direct or indirect in the zone of the magnetic cell, which is twice as large as the crystal's primitive cell and folds its bands.", "Without a U, the gap in r²SCAN+rVV10 of a compound with moments on an open d shell can be several times too narrow.", "r²SCAN+rVV10 can choose the wrong magnetic order, or give one to a crystal that really has none."], "caution": "Some of these results are doubtful; see the notes after them.", "structure": {"cell": {"a": 5.209, "b": 9.161, "c": 8.227, "beta": 91.62}, "sites": [["Tl", "2e", 0.2456, 0.25, 0.2904], ["Hg", "4f", 0.2468, 0.0279, 0.9601], ["Tc", "2e", 0.7116, 0.25, 0.6725], ["F", "2e", 0.0327, 0.25, 0.7975], ["F", "2e", 0.376, 0.25, 0.567], ["F", "2e", 0.5472, 0.25, 0.8836], ["F", "2e", 0.8509, 0.25, 0.4557], ["F", "4f", 0.2894, 0.5387, 0.3239]], "relaxed_in": "r²SCAN+rVV10", "before_relaxation": {"source": "a calculated one from the Alexandria database", "space_group": "Pmmn", "origin_choice": 2, "cell": {"a": 5.659, "b": 9.371, "c": 9.444}, "sites": [["Tl", "2a", 0.25, 0.25, 0.17], ["Hg", "4e", 0.25, 0.0082, 0.5115], ["Tc", "2b", 0.25, 0.75, 0.1899], ["F", "4e", 0.25, 0.5415, 0.1925], ["F", "4f", 0.5115, 0.25, 0.9589], ["F", "4f", 0.5128, 0.25, 0.6625]]}}, "values": {"formation_energy_eV_per_atom": -1.861, "energy_above_hull_meV_per_atom": 67, "cohesive_energy_eV_per_atom": 3.44, "band_gap_eV": 0.14, "gap_is_direct": true, "least_direct_gap_eV": 0.14, "density_g_per_cm3": 6.92, "volume_Å3_per_atom": 19.62, "magnetic_order": "antiferromagnetic", "kind_of_order_is_decided_in_this_method": true, "net_moment_μB_per_formula_unit": 0.0, "formation_energy_with_spin_orbit_eV_per_atom": -1.834, "band_gap_with_spin_orbit_eV": 0.15, "dimensions_of_bonding": 3, "is_polar": false, "nearest_neighbours_Å": {"Tc–F": 1.93, "Tl–F": 2.36, "Hg–F": 2.65}, "neighbours": {"Tl": "4 F (1 at 2.36, 1 at 2.50 and 2 at 2.67 Å) and 2 Hg at 3.39 Å [TlF₄, all to one side, with angles of 72, 83, 91 and 165°]", "Hg": "5 F (2 at 2.65 to 2.66 and 3 at 3.03 to 3.41 Å), 2 Hg at 2.72 and 2.75 Å and 1 Tl at 3.39 Å [2 more F at 3.57 to 3.59 Å]", "Tc": "6 F at 1.93 to 1.96 Å [TcF₆ octahedron, angles 86 to 99°]", "F1": "1 Tc at 1.94 Å and 2 Hg at 2.66 Å", "F2 and F4": "1 Tc at 1.93 to 1.95 Å and 1 Tl at 2.36 to 2.50 Å (Tc–F–Tl 132 to 147°)", "F3": "1 Tc at 1.96 Å and 4 Hg (2 at 2.65 and 2 at 3.03 Å)", "F5": "1 Tc at 1.94 Å, 1 Tl at 2.67 Å (Tc–F–Tl 173°) and 1 Hg at 3.06 Å"}, "shortest_distances_of_other_pairs_Å": {"Tl–Tc": 3.92, "Hg–Tc": 3.95}, "lowest_mixture_of_other_formulas": [{"formula": "Tl2TcF6", "space_group": "P-3m1", "share_of_atoms": 0.45, "formation_energy_eV_per_atom": -2.346, "structure_is_from": "OQMD"}, {"formula": "TcF4", "space_group": "Fdd2", "share_of_atoms": 0.25, "formation_energy_eV_per_atom": -2.39, "structure_is_from": "our own calculations"}, {"formula": "HgF", "space_group": "I4/mmm", "share_of_atoms": 0.2, "formation_energy_eV_per_atom": -1.377, "structure_is_from": "the Materials Project"}, {"formula": "Hg", "share_of_atoms": 0.1}], "energy_above_that_mixture_meV_per_atom": 67}, "notes_on_the_results": {"notes": ["The crystal's relaxation began in space group Pmmn with 20 atoms in the primitive cell, and didn't keep that symmetry.", "Through its 4 F, Tl shares corners with 4 Hg and 4 Tc. Through its 5 F, Hg shares a face with 1 Hg, edges with 1 Hg and 2 Tc, and corners with 2 Tl, 3 Hg (Hg–F–Hg 114 to 138°) and 1 Tc. Through its 6 F, Tc shares edges with 4 Hg, and corners with 4 Tl and 2 Hg.", "The formation energy is relative to hcp Tl, solid Hg, hcp Tc and F₂ molecules.", "Spin–orbit coupling changes the gap by at most a third, and on average narrows the direct gaps by under a third of the least one, so the bands are taken not to be inverted by it. Its band edges weren't searched for again with spin–orbit coupling, so its gap with that may be too wide."]}, "run_times": {"relaxation_and_ground_state": ["The learned potential PET-MAD, first guess at the structure, which DFT may not use (20 atoms): 11 s on 4 vCPUs (AMD EPYC).", "Our DFT code, r²SCAN+rVV10 single point, 2 runs (20 atoms): 21 s (54 k-points, light settings) and 57 s (24 k-points, spin-polarised) on 4 vCPUs (Intel Xeon).", "Our DFT code, r²SCAN+rVV10 single point, 18 runs (spin-polarised, light settings): from 9 s (20 atoms, 48 k-points) to 52 s (40 atoms, 3×3×3 k-mesh) on 16 vCPUs, summing to 7.0 min.", "Our DFT code, r²SCAN+rVV10 relaxation, 9 runs (spin-polarised): from 26 s (20 atoms, 90 k-points, 2 steps) to 7.8 min (40 atoms, 120 k-points, 6 steps) on 16 vCPUs, summing to 27 min.", "Our DFT code, r²SCAN+rVV10 single point with band energies, 7 runs (40 atoms, spin-polarised): from 70 s (3×3×3 k-mesh, bands at 15 k-points) to 5.3 min (120 k-points, bands at 75 k-points) on 16 vCPUs (Intel Xeon), summing to 20 min.", "Our DFT code, r²SCAN+rVV10+SOC single point with band energies (40 atoms, 3×3×3 k-mesh, bands at 15 k-points): 4.3 min on 16 vCPUs (Intel Xeon).", "Together these used 16 vCPU-hours."]}}